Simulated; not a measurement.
{"series": "Ions by the loss of OH from GeHₙ(OH)2, in the gas", "what_changes": "the number of H ligands, n", "about": "These values are gathered from the members' own records, and the series may have further members that aren't given here. A pair of members is compared in the methods that have both. The methods disagree on it if two put it in opposite orders, each by more than any stated margin, and it's otherwise too close to tell if one is within that margin. Signs are counted likewise. A percentage is null where the mean size is within the margin. Agreement between methods doesn't show that they're right.", "quantities": [{"quantity": "the threshold at 0 K of dissociative attachment, with the electron on what is lost, in eV", "methods_and_checks": ["A threshold is the least energy that an electron has to bring for the parts at rest, with no barrier or resonance calculated, and a negative one means that the step gives out energy. Single points in PySCF, in a triple-zeta basis with diffuse functions (quadruple zeta for CCSD(T)), on ωB97X-D3(BJ) structures, with a shared spin–orbit shift and, unless the value is vertical, zero-point energy. A member may never have been made. Each ion has the lowest form that any start reached. Other isomers weren't searched for, and may lie lower. Thresholds of attachment aren't checked against measurements."], "members": [{"member": "e⁻ + Ge(OH)2 → Ge(OH) + OH⁻", "ωB97M-V": 2.81, "PBE0-D3(BJ)": 2.83, "r²SCAN-D4": 2.85, "B2GP-PLYP-D3(BJ)": 2.79, "CCSD(T)": 2.79}, {"member": "e⁻ + GeH(OH)2 → GeH(OH) + OH⁻", "ωB97M-V": 0.97, "PBE0-D3(BJ)": 1.18, "r²SCAN-D4": 1.25, "B2GP-PLYP-D3(BJ)": 1.03, "CCSD(T)": 0.96}, {"member": "e⁻ + GeH2(OH)2 → GeH2(OH) + OH⁻", "ωB97M-V": 2.7, "PBE0-D3(BJ)": 2.71, "r²SCAN-D4": 2.66, "B2GP-PLYP-D3(BJ)": 2.73, "CCSD(T)": 2.75}], "agreement": {"margin": 0.05, "all methods": {"on_each_member's_sign": {"agree": 3, "disagree": 0}, "on_each_pair's_order": {"agree": 2, "disagree": 0, "too_close_to_tell": 1}}, "PBE0-D3(BJ) against ωB97M-V": {"on_each_member's_sign": {"agree": 3, "disagree": 0}, "on_each_pair's_order": {"agree": 3, "disagree": 0}, "mean_difference": 0.08, "mean_absolute_difference_as_percent_of_the_mean_size": 3.7, "mean_absolute_difference_in_changes_between_members_as_percent_of_their_mean_size": 10.9}, "r²SCAN-D4 against ωB97M-V": {"on_each_member's_sign": {"agree": 3, "disagree": 0}, "on_each_pair's_order": {"agree": 3, "disagree": 0}, "mean_difference": 0.0933, "mean_absolute_difference_as_percent_of_the_mean_size": 5.6, "mean_absolute_difference_in_changes_between_members_as_percent_of_their_mean_size": 17.4}, "B2GP-PLYP-D3(BJ) against ωB97M-V": {"on_each_member's_sign": {"agree": 3, "disagree": 0}, "on_each_pair's_order": {"agree": 3, "disagree": 0}, "mean_difference": 0.0233, "mean_absolute_difference_as_percent_of_the_mean_size": 1.7, "mean_absolute_difference_in_changes_between_members_as_percent_of_their_mean_size": 4.3}, "CCSD(T) against ωB97M-V": {"on_each_member's_sign": {"agree": 3, "disagree": 0}, "on_each_pair's_order": {"agree": 2, "disagree": 0, "too_close_to_tell": 1}, "mean_difference": 0.00667, "mean_absolute_difference_as_percent_of_the_mean_size": 1.2, "mean_absolute_difference_in_changes_between_members_as_percent_of_their_mean_size": 3.8}}}, {"quantity": "the threshold at 0 K of dissociative ionisation, in eV", "methods_and_checks": ["A threshold is the least energy that an electron has to bring for the parts at rest, with no barrier or resonance calculated, and a negative one means that the step gives out energy. Single points in PySCF, in a triple-zeta basis with diffuse functions (quadruple zeta for CCSD(T)), on ωB97X-D3(BJ) structures, with a shared spin–orbit shift and, unless the value is vertical, zero-point energy. A member may never have been made. Each ion has the lowest form that any start reached. Other isomers weren't searched for, and may lie lower. The check that follows covers only the members that are marked as within it. On 16 measured thresholds of dissociative ionisation (of halomethanes, three hydrides and three carbonyls), ωB97M-V is off by a mean of 0.25 eV (2.1%), which passes the limit of 3% that was set beforehand, as do its trends."], "members": [{"member": "e⁻ + Ge(OH)2 → Ge(OH)⁺ + OH + 2 e⁻", "ωB97M-V": 11.29, "PBE0-D3(BJ)": 11.32, "r²SCAN-D4": 11.43, "B2GP-PLYP-D3(BJ)": 11.35, "CCSD(T)": 11.44}, {"member": "e⁻ + GeH(OH)2 → GeH(OH)⁺ + OH + 2 e⁻", "ωB97M-V": 11.69, "PBE0-D3(BJ)": 11.69, "r²SCAN-D4": 11.76, "B2GP-PLYP-D3(BJ)": 11.73, "CCSD(T)": 11.85}, {"member": "e⁻ + GeH2(OH)2 → GeH2(OH)⁺ + OH + 2 e⁻", "ωB97M-V": 11.89, "PBE0-D3(BJ)": 11.85, "r²SCAN-D4": 11.91, "B2GP-PLYP-D3(BJ)": 11.92, "CCSD(T)": 12.02}], "agreement": {"margin": 0.05, "all methods": {"on_each_member's_sign": {"agree": 3, "disagree": 0}, "on_each_pair's_order": {"agree": 3, "disagree": 0}}, "PBE0-D3(BJ) against ωB97M-V": {"on_each_member's_sign": {"agree": 3, "disagree": 0}, "on_each_pair's_order": {"agree": 3, "disagree": 0}, "mean_difference": -0.00333, "mean_absolute_difference_as_percent_of_the_mean_size": 0.2, "mean_absolute_difference_in_changes_between_members_as_percent_of_their_mean_size": 11.7}, "r²SCAN-D4 against ωB97M-V": {"on_each_member's_sign": {"agree": 3, "disagree": 0}, "on_each_pair's_order": {"agree": 3, "disagree": 0}, "mean_difference": 0.0767, "mean_absolute_difference_as_percent_of_the_mean_size": 0.7, "mean_absolute_difference_in_changes_between_members_as_percent_of_their_mean_size": 20.0}, "B2GP-PLYP-D3(BJ) against ωB97M-V": {"on_each_member's_sign": {"agree": 3, "disagree": 0}, "on_each_pair's_order": {"agree": 3, "disagree": 0}, "mean_difference": 0.0433, "mean_absolute_difference_as_percent_of_the_mean_size": 0.4, "mean_absolute_difference_in_changes_between_members_as_percent_of_their_mean_size": 5.0}, "CCSD(T) against ωB97M-V": {"on_each_member's_sign": {"agree": 3, "disagree": 0}, "on_each_pair's_order": {"agree": 3, "disagree": 0}, "mean_difference": 0.147, "mean_absolute_difference_as_percent_of_the_mean_size": 1.3, "mean_absolute_difference_in_changes_between_members_as_percent_of_their_mean_size": 5.0}}}, {"quantity": "the threshold at 0 K of dissociative attachment, with the electron on what remains, in eV", "methods_and_checks": ["A threshold is the least energy that an electron has to bring for the parts at rest, with no barrier or resonance calculated, and a negative one means that the step gives out energy. Single points in PySCF, in a triple-zeta basis with diffuse functions (quadruple zeta for CCSD(T)), on ωB97X-D3(BJ) structures, with a shared spin–orbit shift and, unless the value is vertical, zero-point energy. A member may never have been made. Each ion has the lowest form that any start reached. Other isomers weren't searched for, and may lie lower. Thresholds of attachment aren't checked against measurements."], "members": [{"member": "e⁻ + Ge(OH)2 → Ge(OH)⁻ + OH", "ωB97M-V": 3.98, "PBE0-D3(BJ)": 3.74, "r²SCAN-D4": 3.72, "B2GP-PLYP-D3(BJ)": 3.99, "CCSD(T)": 3.96}, {"member": "e⁻ + GeH(OH)2 → GeH(OH)⁻ + OH", "ωB97M-V": 2.16, "PBE0-D3(BJ)": 2.12, "r²SCAN-D4": 2.15, "B2GP-PLYP-D3(BJ)": 2.25, "CCSD(T)": 2.2}, {"member": "e⁻ + GeH2(OH)2 → GeH2(OH)⁻ + OH", "ωB97M-V": 2.69, "PBE0-D3(BJ)": 2.67, "r²SCAN-D4": 2.66, "B2GP-PLYP-D3(BJ)": 2.85, "CCSD(T)": 2.83}], "agreement": {"margin": 0.05, "all methods": {"on_each_member's_sign": {"agree": 3, "disagree": 0}, "on_each_pair's_order": {"agree": 3, "disagree": 0}}, "PBE0-D3(BJ) against ωB97M-V": {"on_each_member's_sign": {"agree": 3, "disagree": 0}, "on_each_pair's_order": {"agree": 3, "disagree": 0}, "mean_difference": -0.1, "mean_absolute_difference_as_percent_of_the_mean_size": 3.4, "mean_absolute_difference_in_changes_between_members_as_percent_of_their_mean_size": 12.1}, "r²SCAN-D4 against ωB97M-V": {"on_each_member's_sign": {"agree": 3, "disagree": 0}, "on_each_pair's_order": {"agree": 3, "disagree": 0}, "mean_difference": -0.1, "mean_absolute_difference_as_percent_of_the_mean_size": 3.4, "mean_absolute_difference_in_changes_between_members_as_percent_of_their_mean_size": 13.7}, "B2GP-PLYP-D3(BJ) against ωB97M-V": {"on_each_member's_sign": {"agree": 3, "disagree": 0}, "on_each_pair's_order": {"agree": 3, "disagree": 0}, "mean_difference": 0.0867, "mean_absolute_difference_as_percent_of_the_mean_size": 2.9, "mean_absolute_difference_in_changes_between_members_as_percent_of_their_mean_size": 8.2}, "CCSD(T) against ωB97M-V": {"on_each_member's_sign": {"agree": 3, "disagree": 0}, "on_each_pair's_order": {"agree": 3, "disagree": 0}, "mean_difference": 0.0533, "mean_absolute_difference_as_percent_of_the_mean_size": 2.3, "mean_absolute_difference_in_changes_between_members_as_percent_of_their_mean_size": 8.8}}}]}